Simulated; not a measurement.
{"material": "amorphous PrYO₃ on Ge", "family": "amorphous insulators on silicon, germanium and other cubic channels", "design": {"channel": "Ge", "host": "Y", "guest": "Pr", "share": 0.5, "nitrogen": 0}, "what": "one periodic stack of amorphous PrYO₃ and Ge(001), with two interfaces", "formula": "Pr23Y23Ge88O85", "method": "A stack is periodic, with two abrupt interfaces on Ge(001), and has no native oxide, interlayer, hydrogen or fixed charge. The insulator has just enough extra anions to take the electrons of the faces' cut bonds. The insulator was melted and quenched between the faces by the learned potential PET-MAD, with every mass set to 25 u, under restraints that keep the channel whole, its back bonds free of anions, the anions apart and the film unpolarised. Then r²SCAN relaxed it for up to about eight steps at one k-point, with the channel's inner planes held, and lined up the two sides by the potentials at their atoms. The insulator's edges are medians over 6 cells of the glass alone, which PET-MAD quenched and r²SCAN relaxed. They are from PBE0 with 1/ε∞ of exact exchange, in one snapshot of PET-MAD's zero-point and 300 K vibrations. The channel's edges are HSE06's at r²SCAN's lattice, with the valence edge raised as spin–orbit coupling raises r²SCAN's. The code is our DFT code, but for the channel's lattice and spin–orbit shift and the glass's ε∞, which are VASP's.", "check_against_measurements": {"summary": "This method failed its check, against internal photoemission from one group on 12 channels and photoemission from seven groups on silicon. Between channels, a change in the insulator's conduction edge over the channel's valence edge was 0.68 eV off (root mean square), where 0.5 was allowed and predicting no change gives 0.70. A change of insulator was 0.69 eV off for electrons, against 0.64, and 0.87 for holes, against 0.92. Without silica, both were about twice as far off as predicting no change. Against internal photoemission, the conduction edges of insulators other than silica lay 0.5 eV too low on silicon, on average, and 0.5 eV too high on germanium. Barriers for holes were 0.7 eV too high on average, and Al₂O₃'s and HfO₂'s on silicon 0.9 to 2.3 eV too high. Nine of the alloy channels weren't compared, SiGe among them. The channel's gap, which the barrier for electrons subtracts, is unchecked, as are the density, the permittivity and the bonds.", "properties": {}}, "known_limit": "Where our DFT code holds a lanthanide's 4f shell in the core, it uses pslibrary's PAW files with an added f projector. That projector was set by agreement with VASP, so a repeat in VASP isn't wholly independent.", "caveats": ["The potential feels no long-range field, and it sets where the ions near the interface end up, and so the interface's dipole. Melting eight pairs again in r²SCAN moved their mean barriers by up to 0.7 eV, and the standard errors leave that out.", "A stack has a gap if r²SCAN gives it over 0.3 eV at its one k-point. The others are averaged in, and the mean is unsound if they are the majority.", "The learned potential treated Pr as La. DFT has Pr with its 4f shell in the core, so the edges leave out any 4f levels.", "By our own rule, a cell is partly crystallised if its cations' strongest Bragg peak is over half a perfect crystal's. Glassy ones have 0.15 to 0.4 of it, and some lie between.", "The hybrid's gaps of these glasses can miss those of real films by about 2 eV either way. Silica's is 9.9 eV against a measured 8.9 (Afanas'ev and Stesmans, 2000)."], "this_stack": {"electron_barrier_ev": 2.731, "hole_barrier_ev": 2.035, "r2scan_gap_at_one_k_point_ev": 0.784}, "mean_of_all_stacks": {"electron_barrier_ev": 2.658, "hole_barrier_ev": 2.106, "percent_with_a_gap": 90.0}, "partly_crystallised": false, "strongest_bragg_peak_of_the_cations": 0.288, "mean_atom_of_the_channel_faces": {"bonds_to_insulator_anions": 1.938, "bonds_to_insulator_cations": 0.0, "bonds_along_the_face": 0.125, "share_with_under_four_bonds": 0.0}, "largest_force_left_ev_angstrom": 1.503, "quench_ps": 13.8, "structure_from_learned_potential": {"lattice_angstrom": [[11.361, 0.0, 0.0], [0.0, 11.361, 0.0], [0.0, 0.0, 33.293]], "sites_fractional": [["Ge", 0.9939, 0.0174, 0.4333], ["Ge", 0.2128, 0.2236, 0.4274], ["Ge", 0.9695, 0.4667, 0.4324], ["Ge", 0.2632, 0.7643, 0.4332], ["Ge", 0.4888, 0.9823, 0.4236], ["Ge", 0.7588, 0.2595, 0.4254], ["Ge", 0.5035, 0.5165, 0.4308], ["Ge", 0.7248, 0.7264, 0.4229], ["Ge", 0.1107, 0.3696, 0.3858], ["Ge", 0.3671, 0.1254, 0.3855], ["Ge", 0.113, 0.873, 0.3915], ["Ge", 0.3669, 0.6254, 0.3869], ["Ge", 0.6155, 0.3756, 0.3864], ["Ge", 0.8738, 0.1243, 0.3836], ["Ge", 0.6209, 0.8685, 0.3806], ["Ge", 0.8732, 0.6127, 0.3864], ["Ge", 0.9963, 0.2473, 0.3405], ["Ge", 0.243, 0.9934, 0.3441], ["Ge", 0.9976, 0.7464, 0.3448], ["Ge", 0.2446, 0.4958, 0.3442], ["Ge", 0.496, 0.2484, 0.3427], ["Ge", 0.7491, 0.9989, 0.3415], ["Ge", 0.4923, 0.7438, 0.3407], ["Ge", 0.7451, 0.496, 0.3423], ["Ge", 0.125, 0.125, 0.2986], ["Ge", 0.375, 0.375, 0.2986], ["Ge", 0.125, 0.625, 0.2986], ["Ge", 0.375, 0.875, 0.2986], ["Ge", 0.625, 0.125, 0.2986], ["Ge", 0.875, 0.375, 0.2986], ["Ge", 0.625, 0.625, 0.2986], ["Ge", 0.875, 0.875, 0.2986], ["Ge", 0.0, 0.0, 0.2559], ["Ge", 0.25, 0.25, 0.2559], ["Ge", 0.0, 0.5, 0.2559], ["Ge", 0.25, 0.75, 0.2559], ["Ge", 0.5, 0.0, 0.2559], ["Ge", 0.75, 0.25, 0.2559], ["Ge", 0.5, 0.5, 0.2559], ["Ge", 0.75, 0.75, 0.2559], ["Ge", 0.125, 0.375, 0.2133], ["Ge", 0.375, 0.125, 0.2133], ["Ge", 0.125, 0.875, 0.2133], ["Ge", 0.375, 0.625, 0.2133], ["Ge", 0.625, 0.375, 0.2133], ["Ge", 0.875, 0.125, 0.2133], ["Ge", 0.625, 0.875, 0.2133], ["Ge", 0.875, 0.625, 0.2133], ["Ge", 0.0, 0.25, 0.1706], ["Ge", 0.25, 0.0, 0.1706], ["Ge", 0.0, 0.75, 0.1706], ["Ge", 0.25, 0.5, 0.1706], ["Ge", 0.5, 0.25, 0.1706], ["Ge", 0.75, 0.0, 0.1706], ["Ge", 0.5, 0.75, 0.1706], ["Ge", 0.75, 0.5, 0.1706], ["Ge", 0.125, 0.125, 0.128], ["Ge", 0.375, 0.375, 0.128], ["Ge", 0.125, 0.625, 0.128], ["Ge", 0.375, 0.875, 0.128], ["Ge", 0.625, 0.125, 0.128], ["Ge", 0.875, 0.375, 0.128], ["Ge", 0.625, 0.625, 0.128], ["Ge", 0.875, 0.875, 0.128], ["Ge", 0.0025, 0.9991, 0.0878], ["Ge", 0.2532, 0.2481, 0.0847], ["Ge", 0.0022, 0.5017, 0.0853], ["Ge", 0.2599, 0.7413, 0.0835], ["Ge", 0.5058, 0.9979, 0.0814], ["Ge", 0.7504, 0.2482, 0.0828], ["Ge", 0.5077, 0.4955, 0.0839], ["Ge", 0.7497, 0.7524, 0.0859], ["Ge", 0.1296, 0.379, 0.0437], ["Ge", 0.3837, 0.132, 0.0394], ["Ge", 0.1317, 0.8784, 0.047], ["Ge", 0.3826, 0.6084, 0.0389], ["Ge", 0.6386, 0.3816, 0.0372], ["Ge", 0.8789, 0.1161, 0.044], ["Ge", 0.6406, 0.8737, 0.0378], ["Ge", 0.8858, 0.6392, 0.0449], ["Ge", 0.0074, 0.2431, 0.0033], ["Ge", 0.2293, 0.0212, 0.0026], ["Ge", 0.988, 0.7875, 0.0023], ["Ge", 0.2645, 0.4638, 0.9908], ["Ge", 0.4994, 0.267, 0.9941], ["Ge", 0.8185, 0.952, 0.9982], ["Ge", 0.5299, 0.7242, 0.9977], ["Ge", 0.7633, 0.5329, 0.9975], ["O", 0.8609, 0.3588, 0.4515], ["O", 0.822, 0.4974, 0.5436], ["O", 0.0412, 0.9176, 0.7006], ["O", 0.8001, 0.9987, 0.9487], ["Pr", 0.0358, 0.0799, 0.9223], ["O", 0.7325, 0.6435, 0.8289], ["O", 0.6608, 0.8213, 0.8869], ["O", 0.775, 0.2515, 0.7029], ["O", 0.1506, 0.4592, 0.875], ["O", 0.4617, 0.2687, 0.7152], ["O", 0.6438, 0.7489, 0.7469], ["Y", 0.5503, 0.1152, 0.826], ["Y", 0.3306, 0.7561, 0.6622], ["O", 0.5899, 0.981, 0.7851], ["Pr", 0.4797, 0.2496, 0.4888], ["O", 0.8079, 0.3522, 0.8374], ["Pr", 0.686, 0.6315, 0.5175], ["Y", 0.0575, 0.7506, 0.8478], ["O", 0.0175, 0.6707, 0.7205], ["Pr", 0.2521, 0.0346, 0.8437], ["O", 0.1491, 0.6192, 0.5562], ["Pr", 0.0139, 0.3481, 0.8335], ["O", 0.2166, 0.3056, 0.7414], ["O", 0.5236, 0.7598, 0.6544], ["Pr", 0.1432, 0.4989, 0.7291], ["O", 0.2377, 0.9562, 0.9551], ["O", 0.3891, 0.4046, 0.8434], ["O", 0.1465, 0.3995, 0.6619], ["O", 0.6263, 0.6125, 0.4434], ["O", 0.9445, 0.8177, 0.7968], ["O", 0.0621, 0.7358, 0.9587], ["O", 0.4558, 0.4743, 0.4792], ["O", 0.0572, 0.1737, 0.6834], ["O", 0.6655, 0.373, 0.6293], ["O", 0.3718, 0.1257, 0.793], ["O", 0.0221, 0.9001, 0.607], ["O", 0.957, 0.6289, 0.8837], ["Pr", 0.2969, 0.336, 0.9029], ["Y", 0.3374, 0.5958, 0.5305], ["Y", 0.2698, 0.7709, 0.9378], ["O", 0.3478, 0.7099, 0.5884], ["Y", 0.1369, 0.016, 0.6523], ["O", 0.2385, 0.7242, 0.8771], ["O", 0.6638, 0.4623, 0.896], ["Pr", 0.7771, 0.3237, 0.7651], ["O", 0.6545, 0.638, 0.977], ["O", 0.2064, 0.166, 0.8952], ["O", 0.4918, 0.721, 0.5217], ["O", 0.4935, 0.9434, 0.5635], ["Y", 0.0603, 0.5439, 0.9304], ["Y", 0.1273, 0.1373, 0.749], ["O", 0.757, 0.7848, 0.4702], ["O", 0.6079, 0.5796, 0.5818], ["O", 0.6959, 0.1949, 0.4687], ["O", 0.9879, 0.4727, 0.6085], ["Y", 0.2038, 0.5368, 0.6199], ["Y", 0.0257, 0.2776, 0.6227], ["Pr", 0.7824, 0.5261, 0.6204], ["Pr", 0.6066, 0.2116, 0.6702], ["Pr", 0.5884, 0.9811, 0.9201], ["Pr", 0.7592, 0.6437, 0.9009], ["Y", 0.2982, 0.5813, 0.8297], ["O", 0.3295, 0.8038, 0.7273], ["O", 0.5795, 0.287, 0.7973], ["O", 0.3688, 0.1747, 0.5368], ["Pr", 0.9426, 0.0243, 0.819], ["O", 0.016, 0.2924, 0.5491], ["O", 0.2415, 0.9605, 0.5407], ["O", 0.5912, 0.0091, 0.6919], ["O", 0.816, 0.9086, 0.6558], ["Pr", 0.2936, 0.2657, 0.6739], ["O", 0.3306, 0.5042, 0.7663], ["O", 0.5593, 0.1964, 0.9529], ["O", 0.6728, 0.1169, 0.8765], ["O", 0.1156, 0.1278, 0.9909], ["O", 0.9536, 0.4499, 0.7695], ["Pr", 0.4326, 0.9958, 0.7355], ["Pr", 0.1676, 0.1593, 0.5276], ["Pr", 0.8762, 0.0806, 0.6946], ["O", 0.4603, 0.7946, 0.9572], ["O", 0.6667, 0.5011, 0.758], ["Y", 0.1271, 0.8096, 0.7515], ["O", 0.3226, 0.5681, 0.6782], ["Y", 0.1753, 0.8092, 0.5796], ["O", 0.391, 0.3727, 0.9745], ["O", 0.7299, 0.8266, 0.5552], ["O", 0.7986, 0.6696, 0.6715], ["O", 0.8622, 0.517, 0.9568], ["Y", 0.5378, 0.7688, 0.5875], ["O", 0.8886, 0.1389, 0.6244], ["O", 0.1104, 0.1851, 0.8141], ["O", 0.1498, 0.9691, 0.7854], ["O", 0.9106, 0.9974, 0.4762], ["O", 0.9355, 0.2525, 0.9572], ["O", 0.2641, 0.7333, 0.4848], ["Y", 0.847, 0.97, 0.5945], ["O", 0.2696, 0.0746, 0.7013], ["Y", 0.6694, 0.8245, 0.687], ["O", 0.1601, 0.3867, 0.9577], ["Y", 0.3875, 0.314, 0.7756], ["O", 0.1429, 0.7115, 0.6398], ["Pr", 0.833, 0.6392, 0.7639], ["O", 0.0308, 0.5171, 0.476], ["O", 0.9237, 0.1325, 0.762], ["Pr", 0.5996, 0.8039, 0.8204], ["Y", 0.7283, 0.9584, 0.5011], ["O", 0.2684, 0.2743, 0.473], ["O", 0.1532, 0.6646, 0.7972], ["O", 0.3717, 0.8838, 0.4392], ["O", 0.3361, 0.4564, 0.5766], ["Pr", 0.7662, 0.2746, 0.9034], ["Pr", 0.7981, 0.2725, 0.5285], ["O", 0.1114, 0.1166, 0.4509], ["Y", 0.9695, 0.7682, 0.6648], ["O", 0.6006, 0.3232, 0.5365], ["Pr", 0.4842, 0.6072, 0.7372], ["O", 0.7795, 0.0829, 0.5457], ["O", 0.1846, 0.1622, 0.6069], ["Y", 0.0121, 0.4895, 0.5414], ["O", 0.4487, 0.2248, 0.6236], ["O", 0.4732, 0.6476, 0.8113], ["O", 0.0637, 0.9405, 0.8692], ["O", 0.2855, 0.9226, 0.6269], ["O", 0.4515, 0.9936, 0.8671], ["O", 0.9346, 0.1749, 0.8741], ["Pr", 0.6034, 0.4707, 0.8315], ["O", 0.5361, 0.0054, 0.4747], ["Y", 0.3746, 0.067, 0.5912], ["Y", 0.3986, 0.8877, 0.5093], ["Y", 0.5146, 0.3913, 0.5887], ["O", 0.2542, 0.588, 0.9578]]}, "structure_after_r2scan": {"lattice_angstrom": [[11.361, 0.0, 0.0], [0.0, 11.361, 0.0], [0.0, 0.0, 33.293]], "sites_fractional": [["Ge", 0.9958, 0.0218, 0.4307], ["Ge", 0.217, 0.2222, 0.4256], ["Ge", 0.9728, 0.4706, 0.4288], ["Ge", 0.2654, 0.7711, 0.4313], ["Ge", 0.4883, 0.9857, 0.4219], ["Ge", 0.7599, 0.266, 0.4221], ["Ge", 0.5092, 0.5176, 0.4281], ["Ge", 0.728, 0.7278, 0.4208], ["Ge", 0.1146, 0.3696, 0.3848], ["Ge", 0.3691, 0.1262, 0.3834], ["Ge", 0.1136, 0.8749, 0.3908], ["Ge", 0.3691, 0.6289, 0.3869], ["Ge", 0.617, 0.3786, 0.3838], ["Ge", 0.875, 0.1278, 0.3822], ["Ge", 0.6222, 0.8711, 0.3804], ["Ge", 0.8749, 0.6164, 0.3844], ["Ge", 0.9983, 0.2489, 0.3392], ["Ge", 0.2434, 0.993, 0.3428], ["Ge", 0.9997, 0.7487, 0.3433], ["Ge", 0.2475, 0.4979, 0.3433], ["Ge", 0.4973, 0.2495, 0.3412], ["Ge", 0.7503, 0.0001, 0.3406], ["Ge", 0.4935, 0.7457, 0.3404], ["Ge", 0.7473, 0.4985, 0.3406], ["Ge", 0.125, 0.125, 0.2986], ["Ge", 0.375, 0.375, 0.2986], ["Ge", 0.125, 0.625, 0.2986], ["Ge", 0.375, 0.875, 0.2986], ["Ge", 0.625, 0.125, 0.2986], ["Ge", 0.875, 0.375, 0.2986], ["Ge", 0.625, 0.625, 0.2986], ["Ge", 0.875, 0.875, 0.2986], ["Ge", 0.0, 0.0, 0.2559], ["Ge", 0.25, 0.25, 0.2559], ["Ge", 0.0, 0.5, 0.2559], ["Ge", 0.25, 0.75, 0.2559], ["Ge", 0.5, 0.0, 0.2559], ["Ge", 0.75, 0.25, 0.2559], ["Ge", 0.5, 0.5, 0.2559], ["Ge", 0.75, 0.75, 0.2559], ["Ge", 0.125, 0.375, 0.2133], ["Ge", 0.375, 0.125, 0.2133], ["Ge", 0.125, 0.875, 0.2133], ["Ge", 0.375, 0.625, 0.2133], ["Ge", 0.625, 0.375, 0.2133], ["Ge", 0.875, 0.125, 0.2133], ["Ge", 0.625, 0.875, 0.2133], ["Ge", 0.875, 0.625, 0.2133], ["Ge", 0.0, 0.25, 0.1706], ["Ge", 0.25, 0.0, 0.1706], ["Ge", 0.0, 0.75, 0.1706], ["Ge", 0.25, 0.5, 0.1706], ["Ge", 0.5, 0.25, 0.1706], ["Ge", 0.75, 0.0, 0.1706], ["Ge", 0.5, 0.75, 0.1706], ["Ge", 0.75, 0.5, 0.1706], ["Ge", 0.125, 0.125, 0.128], ["Ge", 0.375, 0.375, 0.128], ["Ge", 0.125, 0.625, 0.128], ["Ge", 0.375, 0.875, 0.128], ["Ge", 0.625, 0.125, 0.128], ["Ge", 0.875, 0.375, 0.128], ["Ge", 0.625, 0.625, 0.128], ["Ge", 0.875, 0.875, 0.128], ["Ge", 0.0005, 0.9999, 0.0881], ["Ge", 0.255, 0.2515, 0.0799], ["Ge", 0.005, 0.5028, 0.0818], ["Ge", 0.2546, 0.7438, 0.0843], ["Ge", 0.5027, 0.0001, 0.0813], ["Ge", 0.7472, 0.2476, 0.0832], ["Ge", 0.5085, 0.4922, 0.0835], ["Ge", 0.7488, 0.752, 0.0864], ["Ge", 0.1129, 0.3659, 0.0328], ["Ge", 0.3832, 0.1287, 0.0352], ["Ge", 0.1286, 0.8786, 0.0471], ["Ge", 0.3857, 0.6173, 0.0401], ["Ge", 0.6367, 0.3782, 0.0352], ["Ge", 0.8616, 0.1012, 0.0444], ["Ge", 0.6357, 0.8724, 0.0389], ["Ge", 0.8824, 0.6404, 0.0443], ["Ge", 0.9855, 0.2189, 0.0032], ["Ge", 0.2248, 0.0143, 0.0007], ["Ge", 0.9918, 0.7831, 0.0026], ["Ge", 0.3025, 0.487, 0.9857], ["Ge", 0.5041, 0.2621, 0.9899], ["Ge", 0.8089, 0.9414, 0.9962], ["Ge", 0.5306, 0.7298, 0.9957], ["Ge", 0.7563, 0.5358, 0.9973], ["O", 0.8638, 0.3636, 0.4476], ["O", 0.8203, 0.5017, 0.5392], ["O", 0.0381, 0.929, 0.698], ["O", 0.7751, 0.9912, 0.9489], ["Pr", 0.0631, 0.0971, 0.9178], ["O", 0.7492, 0.6382, 0.8283], ["O", 0.657, 0.8155, 0.8837], ["O", 0.7679, 0.2537, 0.7018], ["O", 0.1152, 0.4317, 0.8868], ["O", 0.4604, 0.3193, 0.7116], ["O", 0.6681, 0.7482, 0.7414], ["Y", 0.5535, 0.1159, 0.8202], ["Y", 0.3261, 0.7609, 0.6603], ["O", 0.588, 0.9803, 0.7792], ["Pr", 0.4878, 0.2541, 0.4886], ["O", 0.8026, 0.3512, 0.8366], ["Pr", 0.6815, 0.637, 0.5147], ["Y", 0.0616, 0.7581, 0.847], ["O", 0.0109, 0.6805, 0.7172], ["Pr", 0.2584, 0.048, 0.8395], ["O", 0.1456, 0.6311, 0.5531], ["Pr", 0.0089, 0.3499, 0.8329], ["O", 0.2165, 0.3228, 0.7399], ["O", 0.5198, 0.7529, 0.6551], ["Pr", 0.1569, 0.5172, 0.7253], ["O", 0.233, 0.9498, 0.953], ["O", 0.3828, 0.432, 0.839], ["O", 0.136, 0.4094, 0.6599], ["O", 0.634, 0.6101, 0.4405], ["O", 0.9425, 0.8244, 0.7979], ["O", 0.0865, 0.7148, 0.966], ["O", 0.4657, 0.4708, 0.476], ["O", 0.0586, 0.1848, 0.6808], ["O", 0.6481, 0.3871, 0.631], ["O", 0.3741, 0.1351, 0.7873], ["O", 0.0191, 0.9147, 0.6049], ["O", 0.9628, 0.6507, 0.8893], ["Pr", 0.3017, 0.3653, 0.8976], ["Y", 0.335, 0.6065, 0.5307], ["Y", 0.2715, 0.7659, 0.9332], ["O", 0.3462, 0.7245, 0.5845], ["Y", 0.1393, 0.0258, 0.6511], ["O", 0.2468, 0.7289, 0.8718], ["O", 0.6618, 0.4603, 0.8948], ["Pr", 0.7845, 0.3256, 0.764], ["O", 0.6478, 0.6372, 0.9752], ["O", 0.2321, 0.1799, 0.8943], ["O", 0.4915, 0.7288, 0.5189], ["O", 0.4959, 0.9497, 0.5621], ["Y", 0.0411, 0.5412, 0.9337], ["Y", 0.1294, 0.1538, 0.747], ["O", 0.76, 0.7849, 0.4679], ["O", 0.6005, 0.5846, 0.5776], ["O", 0.6946, 0.2062, 0.4654], ["O", 0.9854, 0.4807, 0.604], ["Y", 0.1902, 0.5458, 0.6172], ["Y", 0.0243, 0.2869, 0.6202], ["Pr", 0.7759, 0.5303, 0.6143], ["Pr", 0.5941, 0.2254, 0.6719], ["Pr", 0.5819, 0.9791, 0.9143], ["Pr", 0.7565, 0.6428, 0.899], ["Y", 0.32, 0.6125, 0.8191], ["O", 0.3083, 0.8189, 0.7233], ["O", 0.5788, 0.2942, 0.7951], ["O", 0.3754, 0.1897, 0.5388], ["Pr", 0.9543, 0.0328, 0.8173], ["O", 0.0152, 0.3001, 0.5448], ["O", 0.2427, 0.9734, 0.5391], ["O", 0.5696, 0.0146, 0.6866], ["O", 0.8128, 0.9275, 0.6554], ["Pr", 0.2896, 0.283, 0.6717], ["O", 0.345, 0.5219, 0.7604], ["O", 0.5692, 0.1941, 0.9494], ["O", 0.6744, 0.1103, 0.8713], ["O", 0.1075, 0.1174, 0.9898], ["O", 0.9539, 0.4536, 0.7705], ["Pr", 0.4203, 0.9931, 0.7331], ["Pr", 0.176, 0.1713, 0.5276], ["Pr", 0.88, 0.0939, 0.6924], ["O", 0.458, 0.7953, 0.955], ["O", 0.6787, 0.5021, 0.7558], ["Y", 0.1182, 0.822, 0.7487], ["O", 0.3062, 0.5739, 0.6745], ["Y", 0.1706, 0.8212, 0.5774], ["O", 0.3981, 0.3703, 0.9683], ["O", 0.7261, 0.8268, 0.5519], ["O", 0.7924, 0.6867, 0.6571], ["O", 0.8544, 0.5183, 0.9565], ["Y", 0.5385, 0.772, 0.5863], ["O", 0.8844, 0.1536, 0.6218], ["O", 0.1197, 0.1945, 0.8132], ["O", 0.1463, 0.9807, 0.7827], ["O", 0.908, 0.9958, 0.4717], ["O", 0.9366, 0.2491, 0.9546], ["O", 0.2643, 0.7388, 0.4825], ["Y", 0.8449, 0.9861, 0.5938], ["O", 0.2711, 0.094, 0.6988], ["Y", 0.6669, 0.8368, 0.6836], ["O", 0.1615, 0.4051, 0.9809], ["Y", 0.3878, 0.3288, 0.7726], ["O", 0.1377, 0.7236, 0.6362], ["Pr", 0.8489, 0.6372, 0.7638], ["O", 0.0328, 0.525, 0.472], ["O", 0.9273, 0.1474, 0.761], ["Pr", 0.6281, 0.807, 0.8138], ["Y", 0.7276, 0.956, 0.5006], ["O", 0.2774, 0.271, 0.4704], ["O", 0.1518, 0.6717, 0.7936], ["O", 0.3669, 0.8949, 0.438], ["O", 0.3293, 0.4662, 0.5757], ["Pr", 0.7645, 0.2673, 0.9005], ["Pr", 0.8017, 0.2782, 0.5241], ["O", 0.1141, 0.1183, 0.449], ["Y", 0.9642, 0.7795, 0.6612], ["O", 0.6076, 0.3281, 0.5365], ["Pr", 0.5154, 0.597, 0.7299], ["O", 0.7836, 0.086, 0.5417], ["O", 0.184, 0.1715, 0.6044], ["Y", 0.0104, 0.4978, 0.5378], ["O", 0.443, 0.2329, 0.6229], ["O", 0.4963, 0.6607, 0.8027], ["O", 0.0801, 0.9473, 0.8684], ["O", 0.2844, 0.9292, 0.6252], ["O", 0.4504, 0.9994, 0.8611], ["O", 0.9378, 0.1763, 0.8715], ["Pr", 0.6112, 0.4741, 0.8289], ["O", 0.5362, 0.0133, 0.4724], ["Y", 0.3781, 0.073, 0.5913], ["Y", 0.3986, 0.8955, 0.5087], ["Y", 0.507, 0.3918, 0.5871], ["O", 0.2776, 0.565, 0.9408]]}, "definitions": "The barrier for holes is the channel's valence edge less the insulator's, and that for electrons is the insulator's conduction edge less the channel's. By our own rule, the glass's valence edge passes over one filled level for every 20 anions, which in oxides usually puts it 0.2 to 0.7 eV under the highest, and with nitrogen can put it further. Its conduction edge passes over up to as many empty levels that are spread over fewer than ten atoms.", "run_times": ["r²SCAN and HSE06 on the channel's crystal in our DFT code (8 atoms): 44 s on 16 vCPUs (Intel Xeon).", "melt, quench and vibrations of the glass with PET-MAD, 6 runs (95 atoms): 1,879 to 1,915 s each on 4 vCPUs (AMD EPYC).", "r²SCAN relaxation of the glass in our DFT code, 6 runs (95 atoms): 164 to 748 s each on 16 vCPUs (AMD EPYC, Intel Xeon).", "levels of the glass in our DFT code, once with HSE06 and twice with dielectric-dependent PBE0, 6 runs (95 atoms): 259 to 414 s each on 16 vCPUs (AMD EPYC).", "melt and quench of the insulator on the channel with PET-MAD, 10 runs (219 atoms): 438 to 1,446 s each on 16 vCPUs (AMD EPYC, Intel Xeon).", "r²SCAN relaxation of the stack in our DFT code, 10 runs (219 atoms): 310 to 546 s each on 16 vCPUs (AMD EPYC, Intel Xeon)."]}